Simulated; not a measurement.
{"material": "In₀.₃₁₂₅Ga₀.₆₈₇₅As₀.₇₅P₀.₂₅/Ge on GaAs(110)", "family": "junctions between semiconductors of different families", "design": {"substrate": "GaAs", "face": "110", "first": "In0.3125Ga0.6875As0.75P0.25", "second": "Ge"}, "junction": "In₀.₃₁₂₅Ga₀.₆₈₇₅As₀.₇₅P₀.₂₅/Ge on GaAs(110)", "substrate": "GaAs", "face": "110", "method": "VASP. Each layer is strained to the substrate's lattice and relaxed in r²SCAN+rVV10. Its band edges are HSE06's, plus the shift that spin–orbit coupling gives the valence edge in r²SCAN. A superlattice of the two, relaxed in r²SCAN, lines them up. An alloy's conduction edge is the centre of its lowest unfolded valley. Its valence edge comes from the centre of its cell's three top levels, split again by the standard three-band formula, with its parents' calculated splitting under this strain and the cell's own strength of spin–orbit coupling.", "check_against_measurements": {"summary": "Against 14 measured junctions between families, the barrier for holes missed by 0.38 eV on average and by up to 0.75. Ten have germanium or its tin alloy as one side, six of them from one laboratory, and all ten steps came out too large in size. Only two join a III–V to a II–VI, and both came out about 0.2 eV too small. The other two, with silicon and copper chloride, came out 0.6 eV too small, and silicon-rich layers were left out of these rules after that was seen. Ten were measured on (001), where the offset depends on the interface's make-up, and all were calculated on (110). Barriers for electrons missed by 0.34 on average, their changes were no better than predicting none, and the gaps weren't scored.", "properties": {"barrier for holes": {"bar": "missed, with values 0.38 eV off on average against a bar of 0.34, though its error in a change is 0.17 where predicting no change has 0.49", "least_change_taken_as_resolved": "0.65 eV"}}, "failed": {"barrier for electrons": "an error in a change of 0.34 eV, against a bar of 0.17 and 0.33 for predicting no change"}}, "limits": "The atoms are at rest and the interfaces abrupt. Each layer is taken as coherent and uniform, whether or not it could be grown so. This method's gaps are mostly too small, by up to about 0.3 eV in cubic III–V compounds, 0.5 in cubic II–VI ones and 0.9 in ZnO, so it can close a narrow gap that is really open. Real interfaces between families mix and dope each other, which is left out. Against the centre of the top levels in cells of 256 atoms, in r²SCAN without spin–orbit coupling, an alloy's valence edge was mostly within 0.04 eV, but up to 0.12 too low in alloys of very unlike anions, whose highest, partly localised level lay up to 0.18 above it. The small cell also mixes the valleys, so the conduction edge can lie 0.3 eV above the cell's lowest level, and is then uncertain by about 0.1.", "definition": "A barrier is the step in energy that a carrier meets in passing from the first layer into the second, as the mean of the superlattice's two interfaces. For electrons it is the second layer's conduction edge less the first's, and for holes the first layer's valence edge less the second's.", "barriers_eV": {"HSE06": {"electrons": 0.051, "holes": -0.515}, "HSE06 with spin–orbit coupling": {"electrons": 0.051, "holes": -0.534}}, "alignment_as_calculated": "of type II, with electrons in the first layer and holes in the second, whose edges lie 0.66 eV apart, though its smaller barrier is near enough to zero for the method's error to change the type", "first_layer": {"material": "In0.3125Ga0.6875As0.75P0.25", "cell": "one special quasirandom structure of 32 atoms", "unstrained_a_by_Vegards_law_A": 5.734, "mean_strain_in_plane_percent": -1.45, "strain_along_growth_axis_percent": 0.9, "mean_tensile_stress_in_plane_GPa": -2.3, "mean_bond_lengths_A": {"Ga–As": 2.445, "Ga–P": 2.367, "In–As": 2.574, "In–P": 2.534}, "band_gap_eV": {"HSE06": 1.271, "HSE06 with spin–orbit coupling": 1.194}, "HSE06_valleys_above_conduction_edge_eV": {"Γ": [0.0], "L": [0.57, 0.58, 0.36, 0.34], "Δ": [0.74, 0.74, 0.51], "X": [0.72, 0.71, 0.53]}, "splitting_of_top_two_valence_bands_from_its_parents_under_this_strain_eV": 0.093, "small_cells_own_highest_level_above_the_valence_edge_eV": 0.011, "structure_before_relaxing": {"cell_A": [[7.992, 0.0, 0.0], [0.0, 11.302, 0.0], [0.0, 0.0, 8.18]], "symbols": ["In", "As", "In", "As", "Ga", "As", "In", "As", "Ga", "As", "Ga", "As", "Ga", "As", "Ga", "As", "Ga", "As", "In", "P", "Ga", "P", "Ga", "As", "In", "P", "Ga", "As", "Ga", "P", "Ga", "As"], "positions_A": [[0.0, 0.0, 1.023], [0.0, 1.413, 3.068], [1.998, 2.826, 3.068], [1.998, 4.238, 1.023], [0.0, 0.0, 5.113], [0.0, 1.413, 7.158], [1.998, 2.826, 7.158], [1.998, 4.238, 5.113], [0.0, 5.651, 1.023], [0.0, 7.064, 3.068], [1.998, 8.476, 3.068], [1.998, 9.889, 1.023], [0.0, 5.651, 5.113], [0.0, 7.064, 7.158], [1.998, 8.476, 7.158], [1.998, 9.889, 5.113], [3.996, 0.0, 1.023], [3.996, 1.413, 3.068], [5.994, 2.826, 3.068], [5.994, 4.238, 1.023], [3.996, 0.0, 5.113], [3.996, 1.413, 7.158], [5.994, 2.826, 7.158], [5.994, 4.238, 5.113], [3.996, 5.651, 1.023], [3.996, 7.064, 3.068], [5.994, 8.476, 3.068], [5.994, 9.889, 1.023], [3.996, 5.651, 5.113], [3.996, 7.064, 7.158], [5.994, 8.476, 7.158], [5.994, 9.889, 5.113]]}, "structure_after_relaxing": {"cell_A": [[7.992, 0.0, 0.0], [0.0, 11.302, 0.0], [0.0, 0.0, 8.182]], "symbols": ["In", "As", "In", "As", "Ga", "As", "In", "As", "Ga", "As", "Ga", "As", "Ga", "As", "Ga", "As", "Ga", "As", "In", "P", "Ga", "P", "Ga", "As", "In", "P", "Ga", "As", "Ga", "P", "Ga", "As"], "positions_A": [[-0.008, -0.08, 1.002], [-0.009, 1.303, 3.174], [2.021, 2.849, 3.11], [1.922, 4.328, 1.016], [-0.019, -0.076, 5.14], [-0.098, 1.398, 7.059], [2.058, 2.81, 7.126], [2.028, 4.443, 5.128], [-0.069, 5.681, 0.988], [-0.027, 7.067, 3.056], [2.048, 8.449, 3.101], [2.112, 9.757, 1.008], [-0.029, 5.729, 5.135], [-0.01, 7.097, 7.163], [2.043, 8.444, 7.136], [2.01, 9.868, 5.14], [4.02, -0.044, 0.958], [4.014, 1.231, 3.058], [5.979, 2.896, 3.051], [6.056, 4.24, 0.908], [4.026, -0.022, 5.176], [4.102, 1.327, 7.168], [5.942, 2.843, 7.165], [5.95, 4.344, 5.212], [4.05, 5.776, 1.007], [4.011, 7.125, 3.17], [5.94, 8.458, 3.105], [5.89, 9.732, 1.016], [4.014, 5.817, 5.13], [4.0, 7.148, 7.058], [5.946, 8.45, 7.126], [5.989, 9.84, 5.124]]}}, "second_layer": {"material": "Ge", "cell": "four atoms", "unstrained_a_by_Vegards_law_A": 5.65, "mean_strain_in_plane_percent": 0.02, "strain_along_growth_axis_percent": 0.04, "mean_tensile_stress_in_plane_GPa": -0.0, "mean_bond_lengths_A": {"Ge–Ge": 2.447}, "band_gap_eV": {"HSE06": 0.806, "HSE06 with spin–orbit coupling": 0.711}, "HSE06_valleys_above_conduction_edge_eV": {"L": [0.0, 0.0, -0.0, -0.0], "Γ": [0.08], "Δ": [0.24, 0.24, 0.24], "X": [0.44, 0.44, 0.44]}, "r2SCAN_splitting_of_top_two_valence_bands_eV": 0.002, "structure_before_relaxing": {"cell_A": [[3.996, 0.0, 0.0], [0.0, 5.651, 0.0], [0.0, 0.0, 3.995]], "symbols": ["Ge", "Ge", "Ge", "Ge"], "positions_A": [[0.0, 0.0, 0.999], [0.0, 1.413, 2.996], [1.998, 2.826, 2.996], [1.998, 4.238, 0.999]]}, "structure_after_relaxing": {"cell_A": [[3.996, 0.0, 0.0], [0.0, 5.651, 0.0], [0.0, 0.0, 3.997]], "symbols": ["Ge", "Ge", "Ge", "Ge"], "positions_A": [[0.0, 0.0, 0.999], [-0.0, 1.413, 2.998], [1.998, 2.826, 2.998], [1.998, 4.238, 0.999]]}}, "superlattice_before_relaxing": {"cell_A": [[7.992, 0.0, 0.0], [0.0, 11.302, 0.0], [0.0, 0.0, 32.352]], "symbols": ["In", "As", "In", "As", "Ga", "As", "In", "As", "Ga", "As", "Ga", "As", "Ga", "As", "Ga", "As", "Ga", "As", "In", "P", "Ga", "P", "Ga", "As", "In", "P", "Ga", "As", "Ga", "P", "Ga", "As", "In", "As", "In", "As", "Ga", "As", "In", "As", "Ga", "As", "Ga", "As", "Ga", "As", "Ga", "As", "Ga", "As", "In", "P", "Ga", "P", "Ga", "As", "In", "P", "Ga", "As", "Ga", "P", "Ga", "As", "Ge", "Ge", "Ge", "Ge", "Ge", "Ge", "Ge", "Ge", "Ge", "Ge", "Ge", "Ge", "Ge", "Ge", "Ge", "Ge", "Ge", "Ge", "Ge", "Ge", "Ge", "Ge", "Ge", "Ge", "Ge", "Ge", "Ge", "Ge", "Ge", "Ge", "Ge", "Ge", "Ge", "Ge", "Ge", "Ge", "Ge", "Ge", "Ge", "Ge", "Ge", "Ge", "Ge", "Ge", "Ge", "Ge", "Ge", "Ge", "Ge", "Ge", "Ge", "Ge", "Ge", "Ge", "Ge", "Ge", "Ge", "Ge", "Ge", "Ge", "Ge", "Ge", "Ge", "Ge"], "positions_A": [[7.984, 11.222, 1.002], [7.982, 1.303, 3.174], [2.021, 2.849, 3.11], [1.922, 4.328, 1.016], [7.972, 11.226, 5.14], [7.894, 1.398, 7.059], [2.058, 2.81, 7.126], [2.028, 4.443, 5.128], [7.922, 5.681, 0.988], [7.965, 7.067, 3.056], [2.048, 8.449, 3.101], [2.112, 9.757, 1.008], [7.963, 5.729, 5.135], [7.982, 7.097, 7.163], [2.043, 8.444, 7.136], [2.01, 9.868, 5.14], [4.02, 11.258, 0.958], [4.014, 1.231, 3.058], [5.979, 2.896, 3.051], [6.056, 4.24, 0.908], [4.026, 11.28, 5.176], [4.102, 1.327, 7.168], [5.942, 2.843, 7.165], [5.95, 4.344, 5.212], [4.05, 5.776, 1.007], [4.011, 7.125, 3.17], [5.94, 8.458, 3.105], [5.89, 9.732, 1.016], [4.014, 5.817, 5.13], [4.0, 7.148, 7.058], [5.946, 8.45, 7.126], [5.989, 9.84, 5.124], [7.984, 11.222, 9.184], [7.982, 1.303, 11.356], [2.021, 2.849, 11.292], [1.922, 4.328, 9.199], [7.972, 11.226, 13.322], [7.894, 1.398, 15.241], [2.058, 2.81, 15.308], [2.028, 4.443, 13.31], [7.922, 5.681, 9.171], [7.965, 7.067, 11.239], [2.048, 8.449, 11.283], [2.112, 9.757, 9.19], [7.963, 5.729, 13.317], [7.982, 7.097, 15.346], [2.043, 8.444, 15.318], [2.01, 9.868, 13.322], [4.02, 11.258, 9.14], [4.014, 1.231, 11.24], [5.979, 2.896, 11.233], [6.056, 4.24, 9.09], [4.026, 11.28, 13.359], [4.102, 1.327, 15.35], [5.942, 2.843, 15.347], [5.95, 4.344, 13.394], [4.05, 5.776, 9.189], [4.011, 7.125, 11.352], [5.94, 8.458, 11.287], [5.89, 9.732, 9.198], [4.014, 5.817, 13.312], [4.0, 7.148, 15.241], [5.946, 8.45, 15.308], [5.989, 9.84, 13.307], [0.0, 0.0, 17.364], [0.0, 1.413, 19.362], [1.998, 2.826, 19.362], [1.998, 4.238, 17.364], [0.0, 0.0, 21.36], [0.0, 1.413, 23.359], [1.998, 2.826, 23.359], [1.998, 4.238, 21.36], [0.0, 0.0, 25.357], [0.0, 1.413, 27.356], [1.998, 2.826, 27.356], [1.998, 4.238, 25.357], [0.0, 0.0, 29.354], [0.0, 1.413, 31.353], [1.998, 2.826, 31.353], [1.998, 4.238, 29.354], [0.0, 5.651, 17.364], [0.0, 7.064, 19.362], [1.998, 8.477, 19.362], [1.998, 9.889, 17.364], [0.0, 5.651, 21.36], [0.0, 7.064, 23.359], [1.998, 8.477, 23.359], [1.998, 9.889, 21.36], [0.0, 5.651, 25.357], [0.0, 7.064, 27.356], [1.998, 8.477, 27.356], [1.998, 9.889, 25.357], [0.0, 5.651, 29.354], [0.0, 7.064, 31.353], [1.998, 8.477, 31.353], [1.998, 9.889, 29.354], [3.996, 0.0, 17.364], [3.996, 1.413, 19.362], [5.994, 2.826, 19.362], [5.994, 4.238, 17.364], [3.996, 0.0, 21.36], [3.996, 1.413, 23.359], [5.994, 2.826, 23.359], [5.994, 4.238, 21.36], [3.996, 0.0, 25.357], [3.996, 1.413, 27.356], [5.994, 2.826, 27.356], [5.994, 4.238, 25.357], [3.996, 0.0, 29.354], [3.996, 1.413, 31.353], [5.994, 2.826, 31.353], [5.994, 4.238, 29.354], [3.996, 5.651, 17.364], [3.996, 7.064, 19.362], [5.994, 8.477, 19.362], [5.994, 9.889, 17.364], [3.996, 5.651, 21.36], [3.996, 7.064, 23.359], [5.994, 8.477, 23.359], [5.994, 9.889, 21.36], [3.996, 5.651, 25.357], [3.996, 7.064, 27.356], [5.994, 8.477, 27.356], [5.994, 9.889, 25.357], [3.996, 5.651, 29.354], [3.996, 7.064, 31.353], [5.994, 8.477, 31.353], [5.994, 9.889, 29.354]]}, "superlattice_after_relaxing": {"cell_A": [[7.992, 0.0, 0.0], [0.0, 11.302, 0.0], [0.0, 0.0, 32.352]], "symbols": ["In", "As", "In", "As", "Ga", "As", "In", "As", "Ga", "As", "Ga", "As", "Ga", "As", "Ga", "As", "Ga", "As", "In", "P", "Ga", "P", "Ga", "As", "In", "P", "Ga", "As", "Ga", "P", "Ga", "As", "In", "As", "In", "As", "Ga", "As", "In", "As", "Ga", "As", "Ga", "As", "Ga", "As", "Ga", "As", "Ga", "As", "In", "P", "Ga", "P", "Ga", "As", "In", "P", "Ga", "As", "Ga", "P", "Ga", "As", "Ge", "Ge", "Ge", "Ge", "Ge", "Ge", "Ge", "Ge", "Ge", "Ge", "Ge", "Ge", "Ge", "Ge", "Ge", "Ge", "Ge", "Ge", "Ge", "Ge", "Ge", "Ge", "Ge", "Ge", "Ge", "Ge", "Ge", "Ge", "Ge", "Ge", "Ge", "Ge", "Ge", "Ge", "Ge", "Ge", "Ge", "Ge", "Ge", "Ge", "Ge", "Ge", "Ge", "Ge", "Ge", "Ge", "Ge", "Ge", "Ge", "Ge", "Ge", "Ge", "Ge", "Ge", "Ge", "Ge", "Ge", "Ge", "Ge", "Ge", "Ge", "Ge", "Ge", "Ge"], "positions_A": [[7.996, 11.234, 0.99], [7.984, 1.194, 3.235], [2.018, 2.737, 3.08], [1.915, 4.206, 0.945], [7.975, 11.111, 5.193], [7.898, 1.288, 7.108], [2.06, 2.707, 7.116], [2.032, 4.337, 5.106], [7.94, 5.645, 0.99], [7.976, 6.955, 3.099], [2.047, 8.332, 3.139], [2.089, 9.701, 1.075], [7.966, 5.623, 5.17], [7.988, 6.99, 7.193], [2.047, 8.339, 7.16], [2.017, 9.763, 5.169], [3.994, 11.216, 1.009], [4.017, 1.129, 3.129], [5.988, 2.786, 3.08], [6.076, 4.197, 0.968], [4.032, 11.175, 5.227], [4.104, 1.226, 7.199], [5.946, 2.735, 7.183], [5.952, 4.242, 5.236], [4.039, 5.704, 1.038], [4.01, 7.013, 3.219], [5.946, 8.344, 3.11], [5.904, 9.712, 1.052], [4.017, 5.716, 5.181], [4.002, 7.038, 7.112], [5.951, 8.34, 7.148], [5.99, 9.726, 5.141], [7.987, 11.13, 9.249], [7.981, 1.202, 11.436], [2.023, 2.748, 11.316], [1.922, 4.208, 9.205], [7.975, 11.084, 13.383], [7.905, 1.291, 15.302], [2.049, 2.771, 15.382], [2.026, 4.349, 13.333], [7.928, 5.569, 9.189], [7.968, 6.963, 11.244], [2.052, 8.333, 11.277], [2.114, 9.66, 9.204], [7.966, 5.635, 13.323], [7.992, 7.055, 15.329], [2.05, 8.427, 15.372], [2.021, 9.738, 13.304], [4.023, 11.158, 9.16], [4.02, 1.137, 11.248], [5.983, 2.803, 11.247], [6.062, 4.132, 9.103], [4.025, 11.154, 13.336], [4.084, 1.27, 15.268], [5.936, 2.755, 15.356], [5.956, 4.253, 13.402], [4.05, 5.657, 9.24], [4.014, 7.013, 11.404], [5.94, 8.346, 11.287], [5.894, 9.634, 9.212], [4.013, 5.728, 13.392], [3.995, 7.052, 15.369], [5.942, 8.419, 15.394], [5.98, 9.705, 13.314], [-0.016, 0.011, 17.371], [-0.002, 1.522, 19.312], [2.0, 2.94, 19.382], [2.009, 4.347, 17.409], [0.001, 0.111, 21.317], [-0.001, 1.518, 23.32], [1.996, 2.928, 23.363], [1.995, 4.335, 21.375], [-0.003, 0.098, 25.308], [-0.0, 1.521, 27.289], [1.998, 2.927, 27.328], [1.999, 4.35, 25.346], [-0.006, 0.139, 29.292], [-0.004, 1.512, 31.296], [2.008, 2.874, 31.27], [2.004, 4.343, 29.317], [-0.023, 5.688, 17.361], [-0.012, 7.174, 19.32], [1.999, 8.588, 19.324], [2.011, 9.941, 17.283], [-0.0, 5.754, 21.325], [-0.004, 7.166, 23.329], [1.996, 8.579, 23.338], [1.992, 9.988, 21.334], [-0.003, 5.759, 25.336], [-0.001, 7.167, 27.343], [1.995, 8.59, 27.362], [1.995, 9.988, 25.345], [-0.001, 5.749, 29.341], [-0.014, 7.1, 31.378], [1.99, 8.501, 31.297], [1.986, 10.024, 29.366], [4.014, 0.056, 17.309], [3.994, 1.523, 19.299], [5.988, 2.937, 19.342], [5.973, 4.26, 17.291], [3.99, 0.102, 21.309], [3.992, 1.512, 23.325], [5.991, 2.929, 23.346], [5.993, 4.338, 21.344], [3.995, 0.098, 25.332], [3.992, 1.51, 27.338], [5.99, 2.923, 27.343], [5.988, 4.346, 25.346], [3.998, 0.128, 29.366], [4.002, 1.455, 31.436], [5.989, 2.91, 31.341], [5.986, 4.343, 29.343], [4.012, 5.739, 17.34], [4.003, 7.182, 19.323], [5.989, 8.592, 19.366], [5.982, 9.911, 17.321], [3.992, 5.746, 21.311], [3.995, 7.168, 23.305], [5.991, 8.582, 23.343], [5.995, 10.003, 21.354], [3.994, 5.766, 25.308], [3.993, 7.177, 27.303], [5.993, 8.585, 27.355], [5.993, 9.987, 25.346], [3.995, 5.749, 29.276], [4.0, 7.149, 31.251], [5.995, 8.518, 31.271], [6.001, 10.026, 29.344]]}, "run_times": ["r²SCAN+rVV10 relaxation of a strained layer in VASP, 2 runs (4 to 32 atoms): 121 to 3,615 s each on 16 vCPUs (AMD EPYC, Intel Xeon).", "r²SCAN and HSE06 levels of a strained layer in VASP, 2 runs (4 to 32 atoms): 413 to 1,745 s each on 16 vCPUs (AMD EPYC).", "r²SCAN levels of a strained layer, without and with spin–orbit coupling, in VASP, 2 runs (4 to 32 atoms): 45 to 1,151 s each on 16 vCPUs (AMD EPYC, Intel Xeon).", "r²SCAN relaxation of the superlattice in VASP (128 atoms): 2,347 s on 60 vCPUs (AMD EPYC)."]}